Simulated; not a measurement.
{"formula": "NbMnP", "space_group": "Pnma", "property": "surface energy and work function", "of": {"face": "(0 0 1)", "termination": "Nb, with P at 0.26 Å beneath it as cut"}, "method": {"name": "r²SCAN on a slab", "program": "dft", "known_error": "In our r²SCAN tests on four faces of Fe and Ni, work functions were 0.25 to 1.0 eV too low, and Fe's mean surface energy matched measurement; other magnets' are untested."}, "notes": ["The slab was started in the crystal's magnetic order, and no other was tried at the face.", "The surface stress is rough: in our test on one face of a metal, it went from 0.8 to 1.9 N/m with the mesh and the thickness.", "The moments are sizes, for each element's outermost atoms, however deep those lie. Each is within a sphere whose radius is about 0.4 of its atom's shortest bond, so a change in that bond at the face changes the value by that alone.", "The cut breaks 27.5 Nb–Mn (2.88 to 3.00 Å), 18.4 Nb–P (2.61 Å), 9.2 Mn–P (2.41 Å) and 9.2 Nb–Nb (3.35 Å) bonds per nm², for the two new faces together.", "The slab is bare and stoichiometric. A learned potential (PET-OMat) chose its cut and starting positions, from which r²SCAN relaxed it. A reconstruction may have been missed, and no other thickness was tried.", "The remaining notes are on the crystal's structure and ground state.", "r²SCAN can give a metal moments that are too large, or that the real one lacks, and can choose the wrong order."], "values": {"surface_energy_J_per_m2": 2.29, "work_function_eV": 4.06, "tensile_surface_stress_averaged_over_directions_N_per_m": 0.7, "outer_atoms_move_out_from_slab_middle_A": {"Nb": -0.16}, "moment_within_spheres_of_topmost_atoms_μB": {"Mn": 3.2}, "their_moment_within_spheres_in_the_crystal_μB": {"Mn": 2.48}}, "structure": {"cell": {"a": 6.22, "b": 3.504, "c": 7.421}, "sites": [["Nb", "4c", 0.0332, 0.25, 0.1669], ["Mn", "4c", 0.1392, 0.25, 0.5611], ["P", "4c", 0.267, 0.25, 0.8678]], "relaxed_in": "r²SCAN", "starting_structure": "a calculated one from the Materials Project", "slab": {"atoms": 24, "thickness_A": 14.8, "surface_cell": {"a": 3.5, "b": 6.22, "gamma": 90.0}}}, "ground_state": {"method": "r²SCAN", "program": "dft", "energy_above_hull_meV_per_atom": 0, "magnetic_order": "antiferromagnetic"}, "notes_on_the_results": {"notes": ["Another cut of this face gives 2.03 J/m²."]}, "run_times": {"this_property": ["The learned potential PET-OMat, first guess at the structure, which DFT may not use (12 atoms): 17 s on 4 vCPUs (AMD EPYC).", "The learned potential PET-OMat, screening and relaxations of candidate slabs, 3 runs (at most 96 atoms): from 43 s (1 face) to 3.2 min (13 faces) on 16 vCPUs, summing to 4.7 min.", "r²SCAN relaxation in a fixed cell (60 atoms, 20 k-points, spin-polarised, cell with vacuum, 6 steps): 2.5 min on 16 vCPUs (Intel Xeon).", "r²SCAN single point, 2 runs (spin-polarised): 6 s (12 atoms, 1,344 k-points) and 8 s (60 atoms, 48 k-points, cell with vacuum) on one H100 GPU.", "r²SCAN relaxation in a fixed cell, 4 runs (spin-polarised, cell with vacuum): from 45 s (24 atoms, 66 k-points, 5 steps) to 3.4 min (48 atoms, 30 k-points, 6 steps) on 16 vCPUs (AMD EPYC), summing to 6.9 min.", "r²SCAN single point, 7 runs (spin-polarised): from 38 s (12 atoms, 1,296 k-points) to 2.8 min (48 atoms, 64 k-points, cell with vacuum) on 16 vCPUs (AMD EPYC), summing to 10 min.", "Together these used 6.4 vCPU-hours and 13 s of an H100.", "These runs were for 5 cuts of its faces together."]}}